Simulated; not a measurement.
{"formula": "LiPb2NiO6", "space_group": "P1", "property": "effective masses", "method": {"name": "r²SCAN+U without spin–orbit coupling or phonons, as the bare bands' conductivity masses, averaged over each edge's carriers at 300 K", "program": "The DFT code and BoltzTraP2 26.3.1", "known_error": "We have no test on magnets, whose masses depend strongly on the functional and the U."}, "notes": ["A carrier's mass is the harmonic mean over directions.", "The distance to the next band is the least at one k-point, among the states within 0.1 eV of the edge.", "A density-of-states mass is that of one band with both spins which would hold as many carriers.", "The moments are held in their order, which a real crystal may have lost at 300 K. Another order, even of nearly the same energy, can halve or double a heavy mass.", "These masses can depend strongly on the U, and with the same U two codes differed by a quarter in one of our tests. Real carriers in such a crystal may hop as small polarons, which are left out.", "The remaining notes are on the crystal's structure and ground state.", "In our tests on oxides, the gap in r²SCAN with a U missed measured ones by 0.5 eV on average, and was about as often too wide as too narrow.", "r²SCAN+U can choose the wrong magnetic order, or give one to a crystal that really has none."], "caution": "Some of these results are doubtful; see the notes after them.", "values": {"electron_mass_mₑ": 0.38, "electron_masses_by_direction_mₑ": {"at 8° from [1−10]": 0.35, "at 13° from [11−1]": 0.39, "at 18° from c": 0.41}, "electron_density_of_states_mass_mₑ": 0.33, "effective_density_of_conduction_states_at_300_K_per_cm3": 4.7e+18, "conduction_bottom_at": "Γ", "distance_to_the_next_conduction_band_of_its_spin_eV": 0.68, "distance_to_the_conduction_bottom_of_the_other_spin_eV": 0.01, "hole_mass_mₑ": 2.4, "hole_masses_by_direction_mₑ": {"at 21° from [1−10]": 1.2, "at 20° from [011]": 3.5, "at 3° from [11−1]": 8.9}, "hole_density_of_states_mass_mₑ": 2.1, "effective_density_of_valence_states_at_300_K_per_cm3": 7.4e+19, "valence_top_at": "Γ", "distance_to_the_next_valence_band_of_its_spin_eV": 0.76, "distance_to_the_valence_top_of_the_other_spin_eV": 0.8}, "structure": {"cell": {"a": 5.284, "b": 5.295, "c": 5.582, "alpha": 63.6, "beta": 61.76, "gamma": 61.33}, "sites": [["Li", "1a", 0, 0, 0], ["Pb", "1a", 0.2639, 0.2704, 0.1886], ["Pb", "1a", 0.7755, 0.783, 0.6661], ["Ni", "1a", 0.4717, 0.478, 0.5661], ["O", "1a", 0.1153, 0.3748, 0.8187], ["O", "1a", 0.1992, 0.8528, 0.3389], ["O", "1a", 0.367, 0.6818, 0.8258], ["O", "1a", 0.583, 0.2238, 0.353], ["O", "1a", 0.6856, 0.1033, 0.8473], ["O", "1a", 0.8279, 0.5876, 0.3546]], "relaxed_in": "r²SCAN+U (U = 2.4 eV on Ni)", "starting_structure": "a calculated one from the Alexandria database"}, "ground_state": {"method": "r²SCAN+U", "program": "dft", "energy_above_hull_meV_per_atom": 33, "magnetic_order": "ferromagnetic", "kind_of_order_is_decided_in_this_method": false}, "notes_on_the_results": {"notes": ["The gap of these bands, 0.48 eV, is well under HSE06's, 1.37, but HSE06 can overstate the gaps of such compounds, so either may be the nearer.", "The real crystal may be a metal, without these band edges.", "The remaining notes are on the crystal's structure and ground state.", "The magnetic order is undecided, since the lowest states are too close to rank with confidence.", "The gap depends on the order: in r²SCAN+U and on the same k-points, another state, with opposed spins and no net moment, has a gap that is 0.08 eV wider."]}, "run_times": {"this_property": ["r²SCAN+U single point with band energies, 5 runs (10 atoms, 392 k-points, spin-polarised): from 31 s (bands at 268 k-points) to 51 s (bands at 303 k-points) on 16 vCPUs (Intel Xeon), summing to 3.3 min.", "BoltzTraP2, band interpolation and Boltzmann transport (10 atoms, 3 bands, 761 irreducible k-points): 20 s on 4 vCPUs (AMD EPYC).", "Together these used 54 vCPU-minutes."]}}